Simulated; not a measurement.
{"formula": "Tl2Hg2PdCl8", "space_group": "C2/m", "property": "band gap under pressure", "method": {"name": "r²SCAN+rVV10, from cells of slightly less and more volume with the shape and atoms relaxed, at 0 K", "program": "dft", "known_error": "In our tests of r²SCAN on nine mostly stiff crystals without moments, the gap's dE/d ln V was on average 1.0 eV from the measured one and its dE/dP 7 meV per GPa, though a soft crystal's error per GPa can be many times that."}, "notes": ["The slopes leave out spin–orbit coupling, which can change them.", "The remaining notes are on the crystal's structure and ground state.", "In our tests on compounds of Rh, Ir, Pd, Pt or Au with oxygen or a halogen, the gap in r²SCAN+rVV10 was typically 30 to 50% narrower than HSE06's, which may itself be too wide."], "structure": {"cell": {"a": 11.287, "b": 6.633, "c": 9.571, "beta": 108.74}, "sites": [["Tl", "4i", 0.3983, 0, 0.1663], ["Hg", "4i", 0.134, 0, 0.4029], ["Pd", "2a", 0, 0, 0], ["Cl", "4i", 0.0849, 0, 0.6959], ["Cl", "4i", 0.3517, 0, 0.5068], ["Cl", "8j", 0.138, 0.2431, 0.1305]], "relaxed_in": "r²SCAN+rVV10", "starting_structure": "a measured one from the Crystallography Open Database"}, "values": {"gap_slope_with_pressure_meV_per_GPa": -56.2, "gap_slope_with_log_volume_eV": 1.19, "least_direct_gap_slope_with_log_volume_eV": 1.12, "hydrostatic_bulk_modulus_GPa": 21.2}, "ground_state": {"method": "r²SCAN+rVV10", "program": "dft", "energy_above_hull_meV_per_atom": 0, "band_gap_eV": 1.81, "band_gap_with_spin_orbit_eV": 1.77, "magnetic_order": "none"}, "notes_on_the_results": {"notes": ["With 2% less and more volume (steps of 0.02 in ln V), and the shape and atoms relaxed, the pressure changes by +0.45 and −0.39 GPa, which is a bulk modulus of 21.2 GPa. Each 1% of volume changes a by 0.20%, b by 0.37% and c by 0.43%, and the angles too.", "The r²SCAN+rVV10 gap changes by −24 meV when squeezed and by +24 meV when stretched, so dE/d ln V is 1.19 eV and dE/dP is −56.2 meV per GPa.", "The least direct gap changes by −22 meV when squeezed and by +22 meV when stretched, so its dE/d ln V is 1.12 eV and its dE/dP is −52.7 meV per GPa."]}, "run_times": {"this_property": ["r²SCAN+rVV10 relaxation in a fixed cell, 7 runs (13 atoms, 120 k-points): from 12 s (1 step) to 23 s (4 steps) on 16 vCPUs (AMD EPYC), summing to 2.2 min.", "r²SCAN+rVV10 single point with band energies, 3 runs (13 atoms, 30 k-points, bands at 59 k-points): 6 to 9 s each on 16 vCPUs (AMD EPYC), summing to 24 s.", "Together these used 42 vCPU-minutes."]}}